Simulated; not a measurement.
{"formula": "C9H11BrN2O3", "space_group": "P-1", "property": "band gap", "method": {"name": "HSE06, without phonons or spin–orbit coupling, but for the values that name the coupling", "program": "dft", "known_error": "In our tests on crystals of molecules or rare-gas atoms, HSE06's gap was 2 to 4.6 eV narrower than our G₀W₀'s and 3.8 narrower than one measured band gap, though 0.3 above one edge of absorption."}, "notes": ["Coordinates of k are in the reciprocal axes of the conventional cell."], "values": {"band_gap_eV": 4.25, "gap_type": "indirect", "valence_top_at": "zone-boundary point k = (0.5, 0, −0.5)", "conduction_bottom_at": "zone-boundary point k = (0.5, 0, 0)", "least_direct_gap_eV": 4.29, "least_direct_gap_at": "zone-boundary point k = (0.5, 0, 0)", "band_gap_with_spin_orbit_eV": 4.24}, "structure": {"cell": {"a": 7.738, "b": 7.735, "c": 9.165, "alpha": 102.03, "beta": 97.97, "gamma": 108}, "sites": [["C", "2i", 0.0039, 0.3652, 0.2095], ["C", "2i", 0.149, 0.907, 0.2515], ["C", "2i", 0.1711, 0.6072, 0.8574], ["C", "2i", 0.217, 0.9811, 0.5348], ["C", "2i", 0.2572, 0.5107, 0.7412], ["C", "2i", 0.3544, 0.1124, 0.6547], ["C", "2i", 0.4113, 0.1819, 0.4376], ["C", "2i", 0.4779, 0.239, 0.595], ["C", "2i", 0.4839, 0.2672, 0.3212], ["H", "2i", 0.083, 0.7649, 0.261], ["H", "2i", 0.0427, 0.9579, 0.2048], ["H", "2i", 0.1015, 0.859, 0.5343], ["H", "2i", 0.1388, 0.5241, 0.9399], ["H", "2i", 0.155, 0.3793, 0.6669], ["H", "2i", 0.1883, 0.2601, 0.1509], ["H", "2i", 0.2437, 0.9048, 0.1746], ["H", "2i", 0.2714, 0.7446, 0.924], ["H", "2i", 0.257, 0.5994, 0.5379], ["H", "2i", 0.368, 0.4777, 0.8033], ["H", "2i", 0.4029, 0.6385, 0.3419], ["O", "2i", 0.0686, 0.2742, 0.1043], ["O", "2i", 0.0795, 0.4221, 0.3453], ["O", "2i", 0.3844, 0.2418, 0.1931], ["N", "2i", 0.2524, 0.0251, 0.4032], ["N", "2i", 0.3358, 0.6239, 0.643], ["Br", "2i", 0.3686, 0.1262, 0.863]], "relaxed_in": "r²SCAN+rVV10", "starting_structure": "a measured one from the Crystallography Open Database"}, "ground_state": {"method": "r²SCAN+rVV10", "program": "dft", "energy_above_hull_meV_per_atom": 230, "band_gap_eV": 3.47, "magnetic_order": "none"}, "notes_on_the_results": {"notes": ["The gap with spin–orbit coupling is HSE06's, less the 0.01 eV that the coupling takes from the gap in r²SCAN on this structure.", "The remaining notes are on the crystal's structure and ground state.", "Its volume ends 6% smaller than in the measured structure from which it began. The calculation leaves out thermal and zero-point expansion."]}, "run_times": {"this_property": ["HSE06 single point with band energies (52 atoms, 12 k-points, bands at 7 k-points): 29 s on 16 vCPUs (AMD EPYC).", "r²SCAN single point, 2 runs (52 atoms): 9 s (3×3×3 k-mesh) and 14 s (80 k-points) on 16 vCPUs (AMD EPYC).", "r²SCAN single point with band energies, 3 runs (52 atoms, 3×3×3 k-mesh): from 9 s (bands at 30 k-points) to 21 s (bands at 106 k-points) on 16 vCPUs (AMD EPYC), summing to 46 s.", "r²SCAN+SOC single point with band energies (52 atoms, 3×3×3 k-mesh, with a search for the band edges over many further k-points): 26 s on 16 vCPUs (AMD EPYC).", "Together these used 33 vCPU-minutes.", "Of these, the runs added for a study of the band edges with spin–orbit coupling (methods run: r²SCAN, r²SCAN+SOC) used 25 vCPU-minutes.", "A calculation may also rest on runs that weren't added for it."]}}